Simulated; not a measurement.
{"material": "amorphous SiO₂/largely crystalline HfO₂ with an oxide layer of 50% Lu and 50% Nb", "family": "dipole layers between amorphous silica and largely crystalline hafnia", "design": {"dopant": "Nb", "codopant": "Lu", "share": 50}, "added_cations_1e14_per_cm2": {"Lu": 3.63, "Nb": 3.63}, "method": "Learned potentials made this structure. NEP89 quenched the two films, and PET-MAD relaxed them, and then, with every mass set to 25 u, melted the middle of the stack at 5000 K, held it at 3200 K for 4.5 ps, cooled it to 1400 K in 9 ps and then to 100 K, and relaxed it. r²SCAN at 500 eV (PAW, Γ point, dipole correction) then relaxed it for up to 12 steps, towards 0.12 eV/Å. Atoms tagged 0 stayed where the potentials put them, and those tagged 2 moved as one body. The undoped stacks' and crystalline oxides' values were calculated beforehand in the DFT code, with the same PAW files. A threshold shift is the vacuum step of a blank, which is the same stack with a layer of HfO₂, less this stack's.", "check_against_measurements": "This method missed its check: for six elements, differences between mean shifts were 0.32 V off, where 0.25 was allowed and predicting no change gives 0.44. That supports a large change's direction, and not its size. The other quantities are unchecked. No measured shift was compared for Lu. No measured shift was compared for Nb.", "limits": "There is no silicon channel, gate metal or fixed charge, and the layer was put at the interface by hand. The potentials have no explicit long-range electrostatics. PET-MAD's energies favour large dipoles more than r²SCAN's do, so it probably exaggerates differences between layers. The slab's free faces can set its gap. The melt's height is fixed by an assumed volume for each oxide, which the added thickness mostly repeats.", "note": "This is one small glass. Its step scatters from glass to glass by 0.6 to 1.2 V, depending on the layer, so only the mean of many is a prediction. A state's shares are as the DFT code divides it among the atoms, and another division would give other shares.", "zero_of_the_shifts": "The blank only adds HfO₂ to HfO₂, which should shift nothing, yet its vacuum step lies 0.26 ± 0.05 V from that of the stack with no layer, for an unknown cause. So the zero of these shifts is unsure by about that much, and those from the blank were mostly more negative than the measured ones.", "threshold_shift_of_all_cells_V": {"mean": 0.104, "standard_error": 0.074, "cells": 128, "mean_from_the_stack_with_no_layer": 0.369}, "r2SCAN": {"vacuum_step_hafnia_less_silica_eV": -1.446, "slab_gap_eV": 3.511, "highest_filled_state_shares": {"O": 0.95, "Si": 0.0, "Hf": 0.05, "Lu": 0.0, "Nb": 0.0}, "lowest_empty_state_shares": {"O": 0.31, "Si": 0.01, "Hf": 0.01, "Lu": 0.01, "Nb": 0.67}, "threshold_shift_V": -0.172, "largest_force_left_eV_per_angstrom": 0.088, "dopants": {"Lu": {"effective_coordination_number": 5.37, "oxygen_bond_angstrom": 2.206, "share_of_its_oxygens_on_Si": 0.26, "share_of_its_oxygens_on_Hf": 0.53}, "Nb": {"effective_coordination_number": 4.39, "oxygen_bond_angstrom": 1.895, "share_of_its_oxygens_on_Si": 0.24, "share_of_its_oxygens_on_Hf": 0.47}}, "Si_O_Si_bridges": 44, "oxygens_on_one_Si": 8, "O_O_bonds": 0}, "structure_from_the_learned_potentials": {"cell_angstrom": [10.5, 10.5, 29.0], "elements": "O O O O Si O Si O O O O O Si O O Si Si Si O Si Si O O O Si O Si O O Si O O O Si O O O O O Si Si O O Si O O O O O Si Si O O O O O O Si Si O Si O O O Si Si O O Si O O Si O O Hf Hf O O O O O O O O O Hf Hf O Hf O Hf Hf Hf Hf O O Hf O Hf O O O O O O O O Hf Hf O Hf Hf Hf O O O Hf O O O O O O Hf O Hf O O O O O O Hf Hf O O O Hf O O O O Hf Hf Lu O Nb O O O O O O Nb Lu O O O O Lu Nb O O Nb O Lu O O", "tags": "101100001101111010111001000011101101111100010001011101000000111001010010112112121122211212111222212212111212222211222221211211111212212111122212111111111111111111111111", "positions_angstrom": [[4.113, 7.584, 10.471], [8.443, 6.073, 7.605], [3.616, 3.166, 14.51], [4.984, 9.884, 11.563], [9.724, 2.888, 8.086], [2.887, 0.908, 7.79], [4.263, 3.494, 6.758], [10.034, 6.24, 5.595], [1.016, 9.292, 9.728], [0.808, 0.622, 11.674], [4.219, 4.968, 6.091], [9.892, 6.761, 9.937], [3.573, 1.774, 8.97], [5.32, 5.395, 9.581], [0.71, 5.897, 11.915], [7.697, 0.242, 5.616], [1.861, 1.877, 11.538], [8.454, 5.959, 5.971], [7.146, 0.843, 11.012], [1.99, 4.948, 11.691], [4.037, 1.836, 13.743], [3.634, 6.554, 7.953], [2.22, 6.694, 5.789], [8.466, 2.484, 12.2], [1.938, 1.7, 6.704], [7.77, 4.581, 5.381], [6.352, 8.117, 5.875], [4.83, 7.526, 5.731], [7.852, 5.452, 10.104], [5.83, 0.118, 10.422], [6.771, 3.233, 10.237], [3.028, 2.708, 6.002], [8.921, 8.926, 8.848], [9.05, 5.653, 9.055], [8.655, 2.882, 6.898], [9.063, 2.095, 9.43], [4.562, 8.002, 13.206], [3.078, 1.512, 12.509], [2.412, 1.896, 10.047], [7.953, 2.211, 10.641], [7.491, 9.409, 8.259], [9.236, 10.458, 5.172], [0.541, 7.594, 7.69], [1.087, 9.538, 11.327], [6.641, 9.567, 5.143], [3.904, 3.24, 8.35], [10.012, 4.357, 8.721], [6.475, 9.526, 9.476], [6.643, 8.289, 7.458], [3.948, 6.24, 9.552], [6.445, 4.802, 10.598], [2.519, 9.097, 11.898], [7.672, 0.173, 7.25], [10.47, 8.511, 11.9], [0.144, 10.117, 7.457], [0.609, 8.67, 5.288], [5.844, 3.1, 6.587], [0.024, 8.908, 8.538], [0.727, 7.261, 6.089], [7.322, 1.73, 5.063], [10.053, 6.964, 11.556], [6.93, 0.189, 14.151], [2.788, 5.34, 10.335], [1.306, 0.767, 5.532], [0.179, 10.134, 5.827], [4.05, 8.549, 11.791], [0.671, 2.4, 7.505], [6.022, 4.998, 12.122], [3.73, 6.478, 6.356], [7.495, 7.1, 5.329], [4.896, 1.103, 9.562], [7.357, 3.101, 5.97], [7.686, 5.424, 20.164], [5.054, 3.712, 18.215], [7.451, 7.17, 23.508], [0.876, 3.447, 19.717], [8.721, 5.769, 15.93], [8.599, 1.92, 23.936], [9.567, 9.094, 14.803], [8.925, 3.671, 22.123], [7.454, 4.5, 17.734], [10.246, 8.973, 20.279], [3.349, 5.416, 23.934], [0.951, 3.667, 21.931], [0.912, 8.919, 23.889], [1.005, 0.143, 19.718], [6.352, 0.399, 19.839], [8.6, 8.918, 23.937], [6.505, 3.787, 19.683], [6.2, 3.672, 21.924], [6.782, 6.224, 16.654], [3.814, 2.189, 18.676], [1.171, 7.329, 19.846], [7.452, 3.67, 23.51], [3.355, 8.924, 23.933], [6.159, 8.921, 23.878], [4.791, 8.922, 22.403], [7.032, 7.577, 15.134], [10.043, 8.92, 22.414], [3.354, 1.92, 23.932], [2.306, 9.012, 20.085], [3.67, 3.67, 22.115], [4.027, 9.081, 16.413], [5.038, 2.065, 20.335], [10.36, 7.364, 18.328], [3.675, 7.171, 22.123], [8.951, 1.582, 15.276], [4.79, 1.922, 22.403], [7.454, 0.169, 23.51], [0.91, 1.922, 23.891], [10.042, 1.921, 22.415], [2.204, 3.669, 23.513], [3.803, 8.804, 18.586], [7.481, 9.192, 19.839], [8.924, 7.173, 22.118], [6.154, 5.421, 23.88], [2.204, 7.17, 23.514], [6.201, 7.169, 21.922], [0.953, 7.173, 21.929], [7.398, 1.979, 19.381], [3.674, 0.173, 22.116], [5.091, 5.48, 20.201], [5.003, 8.711, 20.228], [2.209, 0.17, 23.515], [2.301, 10.139, 17.981], [6.368, 7.077, 19.856], [10.293, 1.805, 20.296], [2.614, 4.035, 18.81], [2.814, 5.192, 13.101], [0.907, 5.424, 23.882], [2.219, 1.754, 19.783], [8.597, 5.423, 23.933], [4.788, 5.42, 22.405], [3.838, 5.375, 17.798], [6.158, 1.923, 23.877], [5.257, 7.041, 18.035], [2.765, 6.939, 18.664], [9.03, 7.197, 14.509], [7.758, 7.211, 18.232], [8.927, 0.17, 22.124], [0.953, 0.169, 21.934], [6.202, 0.169, 21.924], [8.966, 8.88, 18.58], [10.038, 5.423, 22.409], [9.002, 3.615, 16.218], [0.195, 5.414, 20.226], [7.399, 1.908, 13.724], [8.849, 6.718, 12.612], [0.308, 3.871, 15.004], [10.254, 10.443, 17.985], [7.182, 3.444, 14.804], [1.081, 0.163, 15.563], [10.186, 3.724, 18.1], [1.575, 5.129, 14.738], [9.179, 5.554, 18.637], [3.16, 1.846, 16.799], [5.544, 2.264, 13.177], [0.512, 6.624, 14.665], [1.388, 3.416, 11.771], [5.494, 9.112, 14.695], [2.816, 0.157, 16.199], [8.139, 9.742, 16.927], [4.091, 0.449, 14.611], [9.613, 10.478, 16.007], [2.482, 5.355, 16.307], [5.181, 4.505, 13.976], [5.12, 5.406, 15.975], [4.854, 0.259, 18.509]]}, "structure_after_r2SCAN": {"cell_angstrom": [10.5, 10.5, 29.0], "elements": "O O O O Si O Si O O O O O Si O O Si Si Si O Si Si O O O Si O Si O O Si O O O Si O O O O O Si Si O O Si O O O O O Si Si O O O O O O Si Si O Si O O O Si Si O O Si O O Si O O Hf Hf O O O O O O O O O Hf Hf O Hf O Hf Hf Hf Hf O O Hf O Hf O O O O O O O O Hf Hf O Hf Hf Hf O O O Hf O O O O O O Hf O Hf O O O O O O Hf Hf O O O Hf O O O O Hf Hf Lu O Nb O O O O O O Nb Lu O O O O Lu Nb O O Nb O Lu O O", "tags": "101100001101111010111001000011101101111100010001011101000000111001010010112112121122211212111222212212111212222211222221211211111212212111122212111111111111111111111111", "positions_angstrom": [[4.166, 7.572, 10.447], [8.443, 6.073, 7.605], [3.817, 3.271, 14.366], [5.11, 9.836, 11.623], [9.724, 2.888, 8.086], [2.887, 0.908, 7.79], [4.263, 3.494, 6.758], [10.034, 6.24, 5.595], [1.014, 9.325, 9.726], [0.903, 0.639, 11.73], [4.219, 4.968, 6.091], [9.964, 6.803, 9.878], [3.539, 1.786, 8.976], [5.403, 5.429, 9.47], [0.814, 5.93, 11.822], [7.697, 0.242, 5.616], [1.916, 1.919, 11.519], [8.454, 5.959, 5.971], [7.163, 0.907, 10.989], [2.078, 4.962, 11.635], [4.231, 1.959, 13.57], [3.634, 6.554, 7.953], [2.22, 6.694, 5.789], [8.59, 2.582, 12.068], [1.938, 1.7, 6.704], [7.77, 4.581, 5.381], [6.352, 8.117, 5.875], [4.83, 7.526, 5.731], [7.926, 5.509, 10.107], [5.844, 0.15, 10.446], [6.829, 3.277, 10.119], [3.028, 2.708, 6.002], [8.918, 8.927, 8.853], [9.098, 5.681, 9.034], [8.655, 2.882, 6.898], [9.097, 2.055, 9.388], [4.609, 7.942, 13.185], [3.256, 1.622, 12.349], [2.316, 1.939, 9.98], [7.986, 2.248, 10.572], [7.491, 9.409, 8.259], [9.236, 10.458, 5.172], [0.541, 7.594, 7.69], [1.156, 9.565, 11.322], [6.641, 9.567, 5.143], [3.904, 3.24, 8.35], [10.012, 4.357, 8.721], [6.464, 9.587, 9.454], [6.643, 8.289, 7.458], [4.009, 6.236, 9.519], [6.509, 4.84, 10.501], [2.605, 9.122, 11.842], [7.672, 0.173, 7.25], [10.552, 8.519, 11.902], [0.144, 10.117, 7.457], [0.609, 8.67, 5.288], [5.844, 3.1, 6.587], [0.024, 8.908, 8.538], [0.727, 7.261, 6.089], [7.322, 1.73, 5.063], [10.144, 6.978, 11.49], [7.13, 0.315, 14.048], [2.883, 5.291, 10.274], [1.306, 0.767, 5.532], [0.179, 10.134, 5.827], [4.115, 8.519, 11.776], [0.671, 2.4, 7.505], [6.081, 5.069, 12.009], [3.73, 6.478, 6.356], [7.495, 7.1, 5.329], [4.817, 1.111, 9.666], [7.357, 3.101, 5.97], [8.017, 5.655, 19.976], [5.368, 3.922, 18.026], [7.81, 7.4, 23.309], [1.195, 3.669, 19.508], [8.989, 5.98, 15.765], [8.958, 2.151, 23.737], [9.813, 9.318, 14.642], [9.284, 3.902, 21.924], [7.748, 4.725, 17.565], [10.585, 9.19, 20.084], [3.707, 5.647, 23.734], [1.31, 3.898, 21.731], [1.271, 9.15, 23.69], [1.326, 0.367, 19.526], [6.683, 0.615, 19.637], [8.959, 9.149, 23.737], [6.838, 4.005, 19.476], [6.558, 3.903, 21.724], [7.06, 6.46, 16.497], [4.142, 2.397, 18.48], [1.496, 7.562, 19.648], [7.81, 3.9, 23.31], [3.713, 9.154, 23.733], [6.517, 9.152, 23.678], [5.149, 9.153, 22.204], [7.28, 7.787, 14.973], [10.401, 9.151, 22.215], [3.712, 2.151, 23.733], [2.649, 9.232, 19.92], [4.029, 3.9, 21.916], [4.297, 9.248, 16.253], [5.37, 2.28, 20.135], [10.693, 7.604, 18.117], [4.034, 7.401, 21.924], [9.166, 1.785, 15.099], [5.149, 2.152, 22.203], [7.813, 0.399, 23.31], [1.268, 2.152, 23.692], [10.401, 2.152, 22.216], [2.563, 3.899, 23.314], [4.125, 9.02, 18.422], [7.832, 9.422, 19.672], [9.282, 7.404, 21.919], [6.513, 5.651, 23.681], [2.563, 7.4, 23.314], [6.56, 7.399, 21.722], [1.312, 7.403, 21.73], [7.726, 2.199, 19.187], [4.033, 0.403, 21.917], [5.422, 5.703, 20.002], [5.358, 8.952, 20.037], [2.567, 0.4, 23.315], [2.584, 10.311, 17.816], [6.709, 7.306, 19.668], [10.626, 2.031, 20.098], [2.937, 4.234, 18.62], [2.936, 5.289, 13.001], [1.265, 5.655, 23.682], [2.537, 1.968, 19.56], [8.955, 5.653, 23.733], [5.146, 5.65, 22.206], [4.144, 5.591, 17.64], [6.517, 2.153, 23.677], [5.576, 7.265, 17.869], [3.089, 7.158, 18.501], [9.278, 7.41, 14.361], [8.078, 7.444, 18.041], [9.286, 0.4, 21.924], [1.311, 0.4, 21.734], [6.56, 0.4, 21.724], [9.29, 9.108, 18.395], [10.397, 5.654, 22.209], [9.208, 3.805, 16.058], [0.534, 5.646, 20.019], [7.582, 2.026, 13.624], [8.956, 6.721, 12.553], [0.528, 4.085, 14.898], [10.552, 10.676, 17.809], [7.342, 3.59, 14.685], [1.339, 0.38, 15.406], [10.481, 3.94, 17.907], [1.786, 5.35, 14.64], [9.514, 5.789, 18.434], [3.468, 2.005, 16.624], [5.74, 2.366, 13.033], [0.755, 6.863, 14.536], [1.453, 3.451, 11.792], [5.662, 9.224, 14.489], [3.077, 0.327, 16.042], [8.416, 9.976, 16.78], [4.303, 0.566, 14.422], [9.886, 10.699, 15.841], [2.763, 5.564, 16.169], [5.383, 4.621, 13.909], [5.394, 5.62, 15.845], [5.179, 0.468, 18.312]]}, "run_times": ["melt and quench of 2 cells with the learned potential PET-MAD, 64 runs (168 atoms): 2,389 to 7,216 s each on 4 vCPUs (AMD EPYC, Intel Xeon).", "r²SCAN relaxation, 128 runs (168 atoms): 129 to 948 s each on 16 vCPUs (AMD EPYC, Intel Xeon).", "HSE06 single point, 4 runs (168 atoms): 418 to 875 s each on 16 vCPUs (AMD EPYC, Intel Xeon)."]}